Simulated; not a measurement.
{"formula": "BaYPd2As2", "space_group": "P-3m1", "property": "plasma frequency and Fermi velocity", "method": {"name": "r²SCAN", "program": "The DFT code and BoltzTraP2 26.3.1", "known_error": "In our tests on 28 metals, its plasma frequencies missed the measured ones by 13% in the median and were mostly too high, most of all in the magnets Fe and FeSn, at 1.7 and 2.6 times the measured."}, "notes": ["BoltzTraP2 interpolated the bands from 1344 irreducible k-points. The sums over the Fermi surface are at 300 K, without spin–orbit coupling. The plasma frequency is Drude's, unscreened. All electrons are taken to have one mean free path λ, which isn't calculated. Correlations that make electrons heavier are left out."], "structure": {"cell": {"a": 4.329, "c": 8.512}, "sites": [["Ba", "1a", 0, 0, 0], ["Y", "1b", 0, 0, 0.5], ["Pd", "2d", "1/3", "2/3", 0.2851], ["As", "2d", "1/3", "2/3", 0.7202]], "relaxed_in": "r²SCAN", "starting_structure": "a calculated one from the Alexandria database"}, "values": {"plasma_frequency_eV": 3.59, "rms_fermi_velocity_1e5_m_per_s": 7.05, "resistivity_times_mean_free_path_1e-16_ohm_m2": 27.4, "lowest_plasma_frequency_eV": 0.48, "highest_plasma_frequency_eV": 4.39, "resistivity_times_mean_free_path_along_best_axis_1e-16_ohm_m2": 18.3, "resistivity_times_mean_free_path_along_worst_axis_1e-16_ohm_m2": null}, "ground_state": {"method": "r²SCAN", "program": "dft", "energy_above_hull_meV_per_atom": 0, "magnetic_order": "none"}, "notes_on_the_results": {"notes": ["The plasma frequency is 4.39 eV in the ab plane and 0.48 along c, with a root mean square of 3.59. On their own k-mesh, these sums have 0.23 states per eV and atom at the Fermi level.", "The resistivity times λ is 18.3 × 10⁻¹⁶ Ω m² in the ab plane and 1500 along c, with a harmonic mean of 27.4. A product of over 999 isn't given as a value, since it is only rough, and the k-mesh's noise can make it far too low."]}, "run_times": {"this_property": ["r²SCAN single point with band energies, 2 runs (6 atoms, 405 k-points): 17 s (bands at 69 k-points) and 21 s (bands at 192 k-points) on 4 vCPUs (AMD EPYC).", "r²SCAN single point with band energies, 5 runs (6 atoms, 405 k-points): from 9 s (bands at 320 k-points) to 15 s (bands at 1,344 k-points) on 16 vCPUs (AMD EPYC), summing to 57 s.", "BoltzTraP2, band interpolation and Boltzmann transport, 4 runs (6 atoms, 4 bands): from 4 s (69 irreducible k-points) to 17 s (1,344 irreducible k-points) on 4 vCPUs (AMD EPYC), summing to 32 s.", "Together these used 20 vCPU-minutes."]}}